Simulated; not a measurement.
{"formula": "CuAl2O4", "space_group": "Fd-3m", "property": "surface energy and work function", "of": {"face": "(1 0 0)", "terminations": ["2 O, with 2 Al at 0.13 Å and 2 O at 0.25 Å beneath it as cut", "Cu, with 2 O at 0.91 Å beneath it as cut"]}, "method": {"name": "r²SCAN on a slab", "program": "dft", "known_error": "In our r²SCAN tests on four faces of Fe and Ni, work functions were 0.25 to 1.0 eV too low, and Fe's mean surface energy matched measurement; other magnets' are untested."}, "notes": ["The surface stress is rough: in our test on one face of a metal, it went from 0.8 to 1.9 N/m with the mesh and the thickness.", "The moments are sizes, for each element's outermost atoms, however deep those lie. Each is within a sphere whose radius is about 0.4 of its atom's shortest bond, so a change in that bond at the face changes the value by that alone.", "The cut breaks 12.3 Al–O (1.90 to 1.94 Å) and 6.1 Cu–O (1.98 Å) bonds per nm², for the two new faces together.", "The slab's two sides differ, so its energy and stress are their means, and any pair of numbers is in the order of the terminations.", "The slab is bare and stoichiometric. A learned potential (PET-OMat) chose its cut and starting positions, from which r²SCAN relaxed it, with its middle held. A reconstruction may have been missed, and no other thickness was tried.", "The remaining notes are on the crystal's structure and ground state.", "A real form can lie above another if it is made at high pressure or temperature. DFT can also misrank two forms, as r²SCAN puts rutile above anatase, and hcp Co above bcc.", "Without a U, r²SCAN can turn an insulating oxide or halide with moments into a metal.", "r²SCAN can give a metal moments that are too large, or that the real one lacks, and can choose the wrong order."], "caution": "Some of these results are doubtful; see the notes after them.", "values": {"mean_surface_energy_J_per_m2": 1.46, "work_function_eV": [6.33, 5.52], "mean_tensile_surface_stress_averaged_over_directions_N_per_m": 1.0, "outer_atoms_move_out_from_slab_middle_A": [{"O": -0.15}, {"Cu": -0.52}], "moment_within_spheres_of_topmost_atoms_μB": [{"Cu": 0.83}, {"Cu": 0.13}], "their_moment_within_spheres_in_the_crystal_μB": [{"Cu": 0.69}, {"Cu": 0.69}]}, "structure": {"origin_choice": 2, "cell": {"a": 8.081}, "sites": [["Cu", "8a", 0.125, 0.125, 0.125], ["Al", "16d", 0.5, 0.5, 0.5], ["O", "32e", 0.2643, 0.2643, 0.2643]], "relaxed_in": "r²SCAN", "starting_structure": "a calculated one from the Materials Project", "slab": {"atoms": 42, "thickness_A": 12.1, "surface_cell": {"a": 5.66, "b": 5.77, "gamma": 90.0}}}, "ground_state": {"method": "r²SCAN", "program": "dft", "energy_above_hull_meV_per_atom": 74, "magnetic_order": "antiferromagnetic", "kind_of_order_is_decided_in_this_method": false}, "notes_on_the_results": {"notes": ["The slab was started in the crystal's magnetic order, and no other was tried, but the spins of some Cu atoms near a face turned over.", "Another cut of this face, which the learned potential puts about as low or lower, wasn't calculated to the end or failed a check.", "The remaining notes are on the crystal's structure and ground state.", "Another structure of this formula, one from the Materials Project in space group Cm, lies 8 meV per atom below the crystal.", "The magnetic order is undecided, since the lowest states are too close to rank with confidence.", "A distortion to a lower symmetry strains the crystal by up to 1.9% and shifts atoms by up to 0.05 Å, which is averaged out in the structure that is given."]}, "run_times": {"this_property": ["The learned potential PET-OMat, first guess at the structure, which DFT may not use (14 atoms): 12 s on 4 vCPUs (AMD EPYC).", "The learned potential PET-OMat, screening and relaxations of candidate slabs, 4 runs: from 96 s (at most 96 atoms, 1 face) to 11 min (at most 200 atoms, 1 face) on 16 vCPUs, summing to 25 min.", "r²SCAN relaxation in a fixed cell, with its SCF unconverged, 3 runs (spin-polarised, cell with vacuum): from 8.0 min (42 atoms, 49 k-points) to 23 min (84 atoms, 28 k-points) on 16 vCPUs, summing to 49 min.", "r²SCAN relaxation in a fixed cell, 3 runs (spin-polarised, cell with vacuum): from 41 min (42 atoms, 49 k-points, 11 steps) to 3.8 h (84 atoms, 28 k-points, 8 steps) on 32 vCPUs (AMD EPYC), summing to 5.2 h.", "r²SCAN relaxation in a fixed cell, 3 runs (spin-polarised, cell with vacuum): from 12 min (42 atoms, 49 k-points, 7 steps) to 85 min (84 atoms, 25 k-points, 12 steps) on 16 vCPUs, summing to 2.6 h.", "r²SCAN single point, 11 runs (spin-polarised): from 84 s (14 atoms, 1,500 k-points) to 68 min (84 atoms, 60 k-points, cell with vacuum) on 16 vCPUs, summing to 2.5 h.", "r²SCAN single point (84 atoms, 49 k-points, spin-polarised, cell with vacuum): 85 min on 32 vCPUs (AMD EPYC).", "r²SCAN single point, with its SCF unconverged, 2 runs (84 atoms, spin-polarised, cell with vacuum): 1.7 h (49 k-points) and 2.7 h (60 k-points) on 16 vCPUs.", "r²SCAN single point, out of memory (84 atoms, 60 k-points, spin-polarised, cell with vacuum): 14 s on 32 vCPUs (AMD EPYC).", "Together these used 384 vCPU-hours.", "These runs were for 6 cuts of its faces together."]}}